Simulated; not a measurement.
{"formula": "RuRhGa2", "space_group": "P4/mmm", "property": "relaxed structure and formation energy", "method": {"name": "r²SCAN", "program": "dft", "known_error": "On alloys and other crystals with few anions or none in our tests, it missed measured formation enthalpies by 0.05 eV per atom and volumes by 1.5% on average. Its competing phases and elements may have used any of our builds. Put on one zero, their energies agreed within 0.13 meV per atom in nine of ten, but about one magnetic run in fifty ended in another state."}, "notes": ["A learned potential took the relaxation's first steps, and DFT finished it. No distortion of lower symmetry was looked for, except any that an order of spins or orbitals brings, so the crystal may be unstable against one.", "The hull is built from a list of measured and predicted phases of these elements, in the same method. Most of those were relaxed by a learned potential and then loosely by DFT, which in a few left the potential's cell as it was.", "In our tests the cohesive energies of 22 transition metals missed by 0.4 eV per atom on average, and a compound carries its elements' errors in proportion.", "The states at the Fermi level are averaged over about 0.1 eV.", "The formation energy is relative to hcp Ru, fcc Rh and α-Ga."], "caution": "Some of these results are doubtful; see the notes after them.", "structure": {"cell": {"a": 4.226, "c": 3.013}, "sites": [["Ru", "1a", 0, 0, 0], ["Rh", "1c", 0.5, 0.5, 0], ["Ga", "2e", 0, 0.5, 0.5]], "relaxed_in": "r²SCAN", "before_relaxation": {"source": "a calculated one from the Open Quantum Materials Database", "space_group": "P4/mmm", "cell": {"a": 4.27, "c": 3.046}, "sites": [["Ru", "1a", 0, 0, 0], ["Rh", "1c", 0.5, 0.5, 0], ["Ga", "2e", 0, 0.5, 0.5]]}}, "values": {"formation_energy_eV_per_atom": -0.577, "energy_above_hull_meV_per_atom": 0, "cohesive_energy_eV_per_atom": 4.93, "band_gap_eV": 0.0, "states_at_fermi_level_per_eV_per_atom": 0.27, "unenhanced_sommerfeld_coefficient_mJ_per_K2_per_mol_of_atoms": 0.64, "density_g_per_cm3": 10.6, "volume_Å3_per_atom": 13.45, "magnetic_order": "none", "dimensions_of_bonding": 3, "is_polar": false, "nearest_neighbours_Å": {"Rh–Ga": 2.59, "Ru–Ga": 2.59}, "neighbours": {"Ru": "8 Ga at 2.59 Å, 4 Rh at 2.99 Å and 2 Ru at 3.01 Å", "Rh": "8 Ga at 2.59 Å, 4 Ru at 2.99 Å and 2 Rh at 3.01 Å", "Ga": "4 Ru at 2.59 Å, 4 Rh at 2.59 Å and 6 Ga (4 at 2.99 and 2 at 3.01 Å)"}, "lowest_mixture_of_other_formulas": [{"formula": "Ru2RhGa3", "space_group": "Cmmm", "share_of_atoms": 0.5, "formation_energy_eV_per_atom": -0.493, "structure_is_by_analogy": true}, {"formula": "RuRh2Ga3", "space_group": "P-3m1", "share_of_atoms": 0.5, "formation_energy_eV_per_atom": -0.643, "structure_is_by_analogy": true}], "energy_above_that_mixture_meV_per_atom": -9}, "notes_on_the_results": {"notes": ["Another structure of this formula, one from the Materials Project in space group Fm-3m, lies 1 meV per atom below the crystal, which counts as a tie, and has nearly the same volume.", "No lower state came from starting with parallel spins."]}, "run_times": {"relaxation_and_ground_state": ["The learned potential PET-MAD, first guess at the structure, which DFT may not use (4 atoms): 10 s on 4 vCPUs (AMD EPYC).", "r²SCAN single point, 4 runs (4 atoms): from 3 s (588 k-points, light settings) to 8 s (160 k-points, spin-polarised) on 4 vCPUs (Intel Xeon), summing to 21 s.", "r²SCAN relaxation (4 atoms, 686 k-points, 5 steps): 13 s on 4 vCPUs (Intel Xeon).", "r²SCAN relaxation (4 atoms, 3,630 k-points, 5 steps): 9 s on 16 vCPUs (AMD EPYC).", "r²SCAN single point with band energies (4 atoms, 784 k-points, bands at 354 k-points): 11 s on 4 vCPUs (Intel Xeon).", "Together these used 6.1 vCPU-minutes."]}}